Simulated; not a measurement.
{"formula": "Bi2MoO6", "space_group": "Pca2_1", "property": "second-order optical susceptibility", "method": {"name": "r²SCAN perturbation theory to third order, for the electrons at low frequency with the ions held", "program": "The DFT code, with our own scripts for the figures over directions", "known_error": "In our tests on 17 crystals with gaps over 1.5 eV in r²SCAN, a main entry was typically 15% from the one measured with infrared light and at worst 3 times it, in NaNO₂, and small entries were far rougher."}, "notes": ["The response has local fields but no excitons, and keeps r²SCAN's own gap, which is about 2.4 eV on its k-mesh, though a mesh can miss the band edges.", "d is half of χ⁽²⁾, in Voigt's notation with x, y and z along a, b and c. Symmetry, and Kleinman's at low frequency, gives the entries that aren't listed, and all change sign in the inverted crystal.", "A powder's d is Kurtz and Perry's root mean square over orientations, which ignores phase matching. The largest d is a size, without its sign.", "Where a cation has a lone pair, as Pb, Bi and Sn can, r²SCAN can greatly overstate the polar distortion, as it did in PbTiO₃ and Sn₂P₂S₆.", "The tests that give the known error had no compound of Bi.", "The values leave out spin–orbit coupling."], "caution": "The crystal's structure or ground state is in some doubt; see the notes after the results.", "structure": {"cell": {"a": 5.54, "b": 16.318, "c": 5.551}, "sites": [["Bi", "4a", 0.0256, 0.0772, 0.0126], ["Bi", "4a", 0.0234, 0.5771, 0.5], ["Mo", "4a", 0.0073, 0.7496, 0.9806], ["O", "4a", 0.0723, 0.6431, 0.8836], ["O", "4a", 0.0816, 0.1445, 0.4004], ["O", "4a", 0.1973, 0.272, 0.7145], ["O", "4a", 0.2228, 0.7713, 0.6375], ["O", "4a", 0.2352, -0.0003, 0.7257], ["O", "4a", 0.2356, 0.4997, 0.211]], "relaxed_in": "r²SCAN", "starting_structure": "a measured one from the Crystallography Open Database"}, "values": {"powder_d_pm_per_V": 7.09, "largest_d_with_pump_and_harmonic_polarised_alike_pm_per_V": 8.73, "light_polarised_for_that_d": "at θ = 39° from z and φ = 90° from x", "d_pm_per_V": {"d33": -7.51, "d32": -5.64, "d31": -5.47}, "refractive_indices_for_light_polarised": {"along a": 2.426, "along b": 2.454, "along c": 2.358}, "miller_ratio_pm_per_V": 0.063}, "ground_state": {"method": "r²SCAN", "program": "dft", "energy_above_hull_meV_per_atom": 0, "magnetic_order": "none"}, "notes_on_the_results": {"notes": ["Miller's ratio is the powder's d over the cube of the mean linear susceptibility. The run bounds its own numerical error at 0.01 pm/V in an entry of d.", "The remaining notes are on the crystal's structure and ground state.", "Only estimates put some other structures of this formula higher, so one may still be lower. They rest partly on a stored DFT result in the DFT code's r²SCAN+rVV10, shifted by a fit to the scale of the DFT code's r²SCAN, and partly on a structure that a learned potential relaxed, and DFT didn't.", "Without spin–orbit coupling, a wide gap in r²SCAN of an oxide of Bi is typically within about 10% of the measured edge of absorption."]}, "run_times": {"this_property": ["r²SCAN DFPT Raman tensors and χ⁽²⁾ with their ground state (36 atoms, 32 k-points, further k-points of its own for the field's response): 14 min on 16 vCPUs (AMD EPYC)."]}}